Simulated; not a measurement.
{"formula": "ZnAlON", "space_group": "Pmc2_1", "property": "point defect", "of": {"defect": "Zn vacancy"}, "method": {"name": "DD-RSH-CAM supercell at one k-point, with the atoms held where r²SCAN left them after a search in PBEsol, and corrected for its size", "program": "VASP 6.6.1, with our DFT code for the band gap and the permittivities, and pydefect 0.10.1 for the correction"}, "notes": ["Charges from +4 to −2 were calculated, in a supercell of 64 atoms whose images lie 9.8 Å apart. There, at one mean-value k-point, away from Γ, VASP relaxed 33 defect structures with PBEsol, and then, with r²SCAN, the best at each charge that the defect held. A relaxation stops, often at its first step in the second functional, once it is predicted to gain under 4 meV more in the first or 8 meV in the second, and that gain is counted. One that runs out of steps may have up to 50 meV left. The size correction (after Kumagai and Oba) uses a static permittivity of 8.4 to 10.0 by axis.", "Each charge's spin was chosen at a k-point that splits degenerate levels, and in PBEsol unless another came close there, so a higher one may be the true one. Only the nearest neighbours are listed, so longer bonds may be left out.", "In our tests on nine oxides of Zn, Cd or main-group metals, DD-RSH-CAM's gap was always wider than the measured one, by 0.7 eV on average. So this gap may be too wide, and levels may lie nearer one edge or both than is given.", "The remaining notes are on the crystal's structure and ground state.", "The gap of an oxide of Zn, Cd, In or tetravalent Sn in r²SCAN is often half the real one."], "caution": "Some of these results are doubtful; see the notes after them.", "structure": {"cell": {"a": 3.146, "b": 5.514, "c": 5.084}, "sites": [["Zn", "2a", 0, 0.1504, 0], ["Al", "2b", 0.5, 0.3352, 0.4872], ["O", "2b", 0.5, 0.3609, 0.8456], ["N", "2a", 0, 0.1899, 0.3849]], "relaxed_in": "r²SCAN", "starting_structure": "a calculated one from the Open Quantum Materials Database"}, "values": {"host_band_gap_eV": 4.46, "stable_charges": null, "transition_levels": [{"charges": "+4/+3", "above_valence_band_eV": null, "below_conduction_band_eV": null}, {"charges": "+3/0", "above_valence_band_eV": null, "below_conduction_band_eV": null}, {"charges": "0/-1", "above_valence_band_eV": 2.42, "below_conduction_band_eV": 2.04}, {"charges": "-1/-2", "above_valence_band_eV": 2.99, "below_conduction_band_eV": 1.47}]}, "ground_state": {"method": "r²SCAN", "program": "our DFT code", "energy_above_hull_meV_per_atom": 0, "magnetic_order": "none"}, "notes_on_the_results": {"notes": ["VASP then ran DD-RSH-CAM on eight of the defect's structures and on the perfect cell, with the atoms held. Those are the states that were stable in r²SCAN or might become so, and the hybrid hasn't tested any other charge. The valence-band top is the perfect cell's highest level, moved by r²SCAN's step from its k-point to the true top, and the gap of 4.5 eV is DD-RSH-CAM's by our DFT code. DD-RSH-CAM's share of exact exchange falls from 100% at short range to 24% at long range, which is the inverse of the crystal's electronic permittivity, and is half way between at 0.3 Å.", "The study in r²SCAN has these doubts. The closed shell at a charge of +2 came out unstable beside a stable open one, from whose structure it wasn't started. So a lower form or spin of it may have been missed, and its energy and levels aren't settled. With the Fermi level at the valence-band top, Al on Zn's site and a distant vacancy of Al together cost 2.4 eV less, so there this vacancy may turn into such a pair. The hybrid ran only on its structures, so a level beside a charge of +2 isn't settled here either.", "A hybrid can put a charge's structures and spins in another order than r²SCAN does, and tends to favour bonds between anions. So any other one that r²SCAN had relaxed was to be repeated too, if by r²SCAN's differences of energy it would come within 0.2 eV of being stable in DD-RSH-CAM, or within 0.8 eV where it has more such bonds than r²SCAN's choice. None came so near.", "As the Fermi level rises through the gap, the defect's charge seems to go from +4 to +3, then 0, then −1, then −2. (+3/0) isn't settled, and came out 0.95 eV above the valence-band top and 3.51 eV below the conduction-band bottom. It takes more than one electron at once (negative U), and there the charge +2 lies 1.05 eV higher and +1 lies 1.25 eV higher. (0/−1) lies 2.42 eV above the valence-band top and 2.04 eV below the conduction-band bottom. (−1/−2) lies 2.99 eV above the valence-band top and 1.47 eV below the conduction-band bottom.", "At a charge of −2, its 2 nearest N (at first 1.97 Å away) move about 0.15 Å outwards, and its 2 nearest O (at first 2.11 Å away) move about 0.15 Å outwards. At a charge of −1, with one unpaired electron and 81% of the atoms' spin on one N, its 2 nearest N (at first 1.97 Å away) move about 0.15 Å outwards, and its 2 nearest O (at first 2.11 Å away) move about 0.1 Å outwards. At a charge of 0, with two unpaired electrons and 84% of the atoms' spin on two N, its 2 nearest N (at first 1.97 Å away) move about 0.25 Å outwards, and its 2 nearest O (at first 2.11 Å away) move about 0.1 Å outwards. At a charge of +3, with one unpaired electron and 78% of the atoms' spin on one N, one N atom nearby moves 2.0 Å, into the empty site, and then has 1 N at 1.21 Å. At a charge of +4, one N atom nearby moves 1.7 Å, into the empty site, and then has 1 N at 1.12 Å.", "At a charge of +4, DD-RSH-CAM leaves a force of 2.6 eV/Å, net of any in the perfect cell, on an atom, so that state might gain up to some tenths of an eV by relaxing. With self-interaction taken out, the study in r²SCAN traps a hole 2.40 eV from the valence-band top, at a charge of −1. Methods can differ by half an eV or more on such a carrier, even on one structure.", "At a charge of 0 or above, the vacancy's holes can bond the anions around it in many ways. So further starting structures brought those anions together, or moved one towards the empty site. The most promising new structures, if any, were also relaxed in r²SCAN, and count where it finds them clearly lower. A still lower one isn't ruled out. That near the valence-band top, and at so high a charge, (+4/+3) may not lie in the gap at all, given the error of the correction for the cell's size.", "Separate calculations, on this crystal or similar ones, suggest that, at a charge of +4, +3 or +2, the vacancy may have a lower structure than this search found. So the values that this is estimated to change most aren't given, and others may be off by some tenths of an eV. The other values and notes are for the structures that were found, which may persist behind a barrier that wasn't calculated."], "on_the_method": {"known_error": "This sort of defect wasn't checked systematically, but donors' levels deeper than 0.1 eV were 0.4 eV from measured ones on average, and anion vacancies' 0.2 eV."}}, "run_times": {"this_property": ["Our DFT code, r²SCAN DFPT permittivity and Born charges with their ground state (8 atoms, 168 k-points, further k-points of its own for the field's response): 9 s on 16 vCPUs (AMD EPYC).", "Our DFT code, RPA@r²SCAN dielectric matrix at one q-point with its ground state (8 atoms, 4 k-points, 792 empty bands, 150 eV screening cutoff): 19 s on 4 vCPUs (AMD EPYC).", "Our DFT code, DD-RSH-CAM single point (8 atoms, 108 k-points): 30 s on 16 vCPUs (AMD EPYC).", "Our DFT code, DD-RSH-CAM's screened stand-in single point with band energies (8 atoms, 108 k-points, bands at 4 k-points): 52 s on 16 vCPUs (AMD EPYC).", "Our DFT code, r²SCAN single point (8 atoms, 108 k-points): 6 s on 4 vCPUs (AMD EPYC).", "Our DFT code, HSE06 single point with band energies (8 atoms, 108 k-points, bands at 4 k-points): 34 s on 16 vCPUs (AMD EPYC).", "Our DFT code, r²SCAN single point with band energies (8 atoms, 250 k-points, bands at 4 k-points): 9 s on 4 vCPUs (AMD EPYC).", "Our DFT code, r²SCAN DFPT Γ-point phonons, permittivity and Born charges with their ground state (8 atoms, 168 k-points, further k-points of its own for the field's response): 18 s on 16 vCPUs (AMD EPYC).", "pydefect, finite-size charge corrections, 42 runs: 1 to 3 s each on 4 vCPUs (AMD EPYC), summing to 91 s.", "Its runs, timed or not, include those on the perfect crystal, and the semilocal search for the defect's structures."]}}